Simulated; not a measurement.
{"formula": "ScRu6P4", "space_group": "P-6m2", "property": "surface energy and work function", "of": {"face": "(1 0 -1 0)", "terminations": ["half a plane of Ru, with 2 P at 1.24 Å beneath it as cut", "half a plane of Ru, with 2 Ru at 0.42 Å beneath it as cut"]}, "method": {"name": "r²SCAN on a slab", "program": "dft", "known_error": "In our r²SCAN tests, work functions were 0.2 eV too low on average and up to 0.7 (37 faces of 16 crystals), and five elements' mean surface energies within 21% of measurement; compounds' are untested."}, "notes": ["The surface stress is rough: in our test on one face of a metal, it went from 0.8 to 1.9 N/m with the mesh and the thickness.", "The cut leaves half of one plane on each side, and a face that ends in a whole plane can have very different values.", "The cut breaks 23.9 Ru–P (2.29 to 2.47 Å), 19.9 Ru–Ru (2.70 to 2.82 Å) and 4.0 Sc–Ru (2.97 Å) bonds per nm², for the two new faces together.", "The slab's two sides differ, so its energy and stress are their means, and any pair of numbers is in the order of the terminations.", "The slab is bare and stoichiometric. A learned potential (PET-OMat) chose its cut and starting positions, from which r²SCAN relaxed it, with its middle held. A reconstruction may have been missed, and no other thickness was tried."], "values": {"mean_surface_energy_J_per_m2": 2.39, "work_function_eV": [4.44, 4.66], "mean_tensile_surface_stress_averaged_over_directions_N_per_m": 1.7, "outer_atoms_move_out_from_slab_middle_A": [{"Ru": -0.23}, {"Ru": -0.22}]}, "structure": {"cell": {"a": 6.89, "c": 3.648}, "sites": [["Sc", "1a", 0, 0, 0], ["Ru", "3j", 0.5359, 0.4641, 0], ["Ru", "3k", 0.1968, 0.8032, 0.5], ["P", "1c", "1/3", "2/3", 0], ["P", "3k", 0.8141, 0.1859, 0.5]], "relaxed_in": "r²SCAN", "starting_structure": "a calculated one from the Materials Project", "slab": {"atoms": 44, "thickness_A": 11.9, "surface_cell": {"a": 6.89, "b": 7.3, "gamma": 90.0}}}, "ground_state": {"method": "r²SCAN", "program": "dft", "energy_above_hull_meV_per_atom": 0, "magnetic_order": "none"}, "notes_on_the_results": {"notes": ["Another cut of this face gives 2.41 J/m², as the mean of its two sides."]}, "run_times": {"this_property": ["The learned potential PET-OMat, first guess at the structure, which DFT may not use (11 atoms): 11 s on 4 vCPUs (AMD EPYC).", "The learned potential PET-OMat, screening and relaxations of candidate slabs, 3 runs (at most 112 atoms): from 28 s (1 face) to 3.8 min (10 faces) on 16 vCPUs (AMD EPYC), summing to 6.0 min.", "r²SCAN relaxation in a fixed cell, 5 runs (cell with vacuum): from 36 s (33 atoms, 36 k-points, 6 steps) to 13 min (110 atoms, 12 k-points, 13 steps) on 16 vCPUs (Intel Xeon), summing to 19 min.", "r²SCAN single point, 8 runs: from 33 s (22 atoms, 704 k-points) to 11 min (110 atoms, 24 k-points, cell with vacuum) on 16 vCPUs, summing to 20 min.", "r²SCAN single point, 2 runs (11 atoms): 37 s (1,152 k-points) and 2.1 min (1,320 k-points) on 4 vCPUs (Intel Xeon).", "Together these used 12 vCPU-hours.", "These runs were for 5 cuts of its faces together."]}}